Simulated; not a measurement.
{"molecule": "AlBr2", "what": "The cross section and rate for the ionisation of aluminium dibromide by electrons, with its polarisability, in the gas", "formula": "AlBr2", "about": "Each species is calculated as one molecule in vacuum, in its lowest form found. Molecules are chosen to fill series, and some have never been made.", "series": ["The ions of MBr2, in the gas", "The ions of AlBrX, in the gas", "The ions of AlX2, in the gas", "The ions of AlH₂₋ₙBrₙ, in the gas", "The ions of AlMe₂₋ₙBrₙ, in the gas", "The ions of AlF₂₋ₙBrₙ, in the gas", "The ions of AlCl₂₋ₙBrₙ, in the gas", "The ions of AlBrₙ, in the gas", "The ions of AlBr₂₋ₙIₙ, in the gas"], "method": {"structure": "The lowest form found of the neutral, a doublet, from starts that the learned potential OrbMol-v2 proposed. It was relaxed in ωB97X-D3(BJ), in PySCF.", "cross_section": "The binary-encounter-Bethe (BEB) model of Kim and Rudd (Phys. Rev. A 50, 3954), a formula with no fitted constant, on the binding and kinetic energies of Hartree–Fock orbitals from PySCF 2.15.1. Those are in def2-TZVP. The level with the largest share (94%) of the orbital that ωB97X-D3(BJ)'s ion lacks is moved to ωB97M-V's vertical ionisation energy, as is any that lies above that, and the others keep Hartree–Fock's energies, which are often too deep. The rates depend strongly on those levels, so they're rougher than the peak. It's the total over all the ions that a collision gives, but leaves out excitation followed by autoionisation. Orbitals of like energies are listed together. Atoms beyond Ne have that basis uncontracted, and SBKJC core potentials, after Huo and Kim (Chem. Phys. Lett. 319, 576). Ionisation from those cores is left out.", "on_G₀W₀'s_levels": "The same sum, on ωB97X-D3(BJ)'s orbitals in that basis, with their binding energies from PySCF's G₀W₀ (density-fitted, by analytic continuation), and with no level moved. Each estimates a band of the photoelectron spectrum, without spin–orbit coupling, though beyond about 20 eV a real band often breaks up into satellites. Levels that DFT puts deeper than 40 eV only keep DFT's energies, and are marked so. A level's make-up is Löwdin's, in the free atoms' orbitals. Each spin has levels of its own, which only roughly stand for the ion's multiplets.", "dipole_and_polarisability": "ωB97M-V without its VV10 term, in PySCF, with all electrons in x2c-TZVPPall and diffuse functions. The polarisability is the electronic part alone, from the dipole in small static fields."}, "checks_against_measurements": ["On 13 measured peak cross sections of main-group molecules (etchants, CO2 and halides of Si, Ga, Ge and Sn), BEB on Hartree–Fock's levels is off by a mean of 1.54 Å² (20.6%), and it misses the limits that were set beforehand (20% in values, 50% in their differences, and 85% of those with the right sign). Its mean signed error is -9.8%, and its largest is 3.71 Å². Its differences between related molecules are 38% off, and 10 of the 11 that are clearly not zero have the right sign. On those 13, BEB on G₀W₀'s levels is off by 22.7%, and misses the limits too. On 7 more (alcohols, oxides of nitrogen and C2H2), which are too few to judge, the two are off by 12.5% and 20.6%, or 16.1% and 19.5% with a rough value for SiMe4.", "The rates, and the cross sections away from the peak, aren't checked.", "On 240 measured photoelectron bands up to 20 eV, of 50 small closed-shell molecules with no metal (matched in order), G₀W₀ is off by a mean of 0.24 eV (1.6%) and at most 1.0 eV, which passes the limit of 3% that was set beforehand. On 58 measured first bands of closed shells, many with heavy atoms, G₀W₀ is off by a mean of 0.15 eV (1.3%) and at most 0.5 eV, which passes the limit of 3% that was set beforehand. Radicals' aren't checked.", "On 16 measured polarisabilities (of hydrides, halides, three metallocenes and OsO4), ωB97M-V is off by a mean of 0.31 Å³ (3.6%), which passes the limit of 6% that was set beforehand, as do its trends. It had no case like this one, so this counts as unchecked."], "vertical_ionisation_energy_eV": {"ωB97M-V": 8.43, "PBE0-D3(BJ)": 8.57, "r²SCAN-D4": 8.59, "B2GP-PLYP-D3(BJ)": 8.47, "CCSD(T)": 8.46}, "Hartree–Fock_orbitals_[binding_eV,kinetic_eV,electrons]": [[9.2, 13.0, 1, "moved to the ionisation energy"], [11.4, 18.3, 2], [11.6, 17.6, 2], [12.1, 16.2, 3], [12.4, 15.5, 1], [12.8, 17.6, 1], [13.3, 17.8, 1], [14.7, 14.4, 1], [15.6, 12.9, 1], [28.0, 13.0, 3], [28.4, 12.5, 1]], "BEB_cross_section_Å²": {"10 eV": 0.254, "12 eV": 0.685, "15 eV": 2.65, "20 eV": 5.68, "30 eV": 8.96, "50 eV": 10.9, "70 eV": 10.9, "100 eV": 10.0, "200 eV": 7.37, "500 eV": 4.06, "1000 eV": 2.4}, "its_peak": {"eV": 58, "Å²": 11.0}, "BEB_rate_coefficient_for_Maxwellian_electrons_m³_per_s": {"kT = 2 eV": {"value": 4.8e-16, "with_the_methods'_highest_and_lowest_ionisation_energies": [4.5e-16, 4.8e-16]}, "kT = 3 eV": {"value": 3.5e-15, "with_the_methods'_highest_and_lowest_ionisation_energies": [3.4e-15, 3.5e-15]}, "kT = 5 eV": {"value": 2e-14, "with_the_methods'_highest_and_lowest_ionisation_energies": [2e-14, 2e-14]}, "kT = 10 eV": {"value": 9.3e-14, "with_the_methods'_highest_and_lowest_ionisation_energies": [9.2e-14, 9.3e-14]}}, "on_G₀W₀'s_levels": {"G₀W₀_levels_[binding_eV,kinetic_eV,electrons,make-up]": [[8.8, 13.3, 1, "39% Al 3s, 32% Br 4p"], [10.9, 18.5, 2, "98% Br 4p"], [11.2, 17.8, 2, "99% Br 4p"], [11.6, 16.2, 3, "89% Br 4p"], [11.8, 15.7, 1, "86% Br 4p"], [12.3, 17.7, 1, "87% Br 4p"], [12.7, 17.8, 1, "89% Br 4p"], [14.2, 14.0, 1, "68% Br 4p, 23% Al 3s"], [14.7, 13.0, 1, "61% Br 4p, 32% Al 3s"], [24.2, 13.1, 4, "86% Br 4s"]], "BEB_cross_section_Å²": {"10 eV": 0.177, "12 eV": 0.809, "15 eV": 3.03, "20 eV": 6.24, "30 eV": 9.77, "50 eV": 11.8, "70 eV": 11.7, "100 eV": 10.7, "200 eV": 7.82, "500 eV": 4.29, "1000 eV": 2.53}, "its_peak": {"eV": 56, "Å²": 11.9}, "BEB_rate_coefficient_for_Maxwellian_electrons_m³_per_s": {"kT = 2 eV": 5e-16, "kT = 3 eV": 3.8e-15, "kT = 5 eV": 2.2e-14, "kT = 10 eV": 1e-13}, "agreement": "Its first level, at 8.78 eV, is 4% above ωB97M-V's vertical ionisation energy without its spin–orbit shift. Its peak is 8% above that on Hartree–Fock's levels, and its rate at kT = 3 eV is 9% above theirs."}, "in_ωB97M-V": {"dipole_moment_D": 1.57, "mean_polarisability_Å³": 11.4}, "atoms_in_ωB97X-D3(BJ)_Å": "Al 0.000 0.000 0.000; Br -0.456 1.222 1.839; Br 2.166 -0.340 -0.527", "run_times": ["ωB97X-D3(BJ) relaxations of a neutral species, with its vibrations, and its single points in four functionals and with spin–orbit coupling, and its ions at that structure, its Hartree–Fock orbitals and its dipole in small fields, in PySCF (3 atoms): 267 s on 4 vCPUs (AMD EPYC).", "ωB97X-D3(BJ) single points of a neutral and its cation, with the neutral's Hartree–Fock orbitals and G0W0 levels, in PySCF (3 atoms): 59 s on 4 vCPUs (Intel Xeon)."]}